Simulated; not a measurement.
{"formula": "Ba4AgIn2", "space_group": "I4/mmm", "property": "relaxed structure and formation energy", "method": {"name": "r²SCAN", "program": "dft", "known_error": "On alloys and other crystals with few anions or none in our tests, it missed measured formation enthalpies by 0.05 eV per atom and volumes by 1.5% on average. Its competing phases and elements may have used any of our builds. Put on one zero, their energies agreed within 0.13 meV per atom in nine of ten, but about one magnetic run in fifty ended in another state."}, "notes": ["A learned potential took the relaxation's first steps, and DFT finished it. No distortion of lower symmetry was looked for, except any that an order of spins or orbitals brings, so the crystal may be unstable against one.", "In our tests the cohesive energies of 22 transition metals missed by 0.4 eV per atom on average, and a compound carries its elements' errors in proportion.", "The states at the Fermi level are averaged over about 0.1 eV."], "structure": {"cell": {"a": 8.534, "c": 8.141}, "sites": [["Ba", "8f", 0.25, 0.25, 0.25], ["Ag", "2a", 0, 0, 0], ["In", "4c", 0, 0.5, 0]], "relaxed_in": "r²SCAN", "before_relaxation": {"source": "a calculated one from the Alexandria database", "space_group": "I4/mmm", "cell": {"a": 8.573, "c": 8.181}, "sites": [["Ba", "8f", 0.25, 0.25, 0.25], ["Ag", "2a", 0, 0, 0], ["In", "4c", 0, 0.5, 0]]}}, "values": {"formation_energy_eV_per_atom": null, "cohesive_energy_eV_per_atom": 2.62, "band_gap_eV": 0.0, "states_at_fermi_level_per_eV_per_atom": 0.79, "unenhanced_sommerfeld_coefficient_mJ_per_K2_per_mol_of_atoms": 1.87, "density_g_per_cm3": 4.97, "volume_Å3_per_atom": 42.35, "magnetic_order": "antiferromagnetic", "kind_of_order_is_decided_in_this_method": false, "net_moment_μB_per_formula_unit": 0.0, "dimensions_of_bonding": 3, "is_polar": false, "nearest_neighbours_Å": {"Ba–Ag": 3.64, "Ba–In": 3.64}, "neighbours": {"Ba": "2 Ag at 3.64 Å, 4 In at 3.64 Å and 6 Ba (2 at 4.07 and 4 at 4.27 Å)", "Ag": "8 Ba at 3.64 Å [cube]", "In": "8 Ba at 3.64 Å"}, "energy_above_hull_meV_per_atom": null}, "notes_on_the_results": {"notes": ["The energy above the hull has no value, since the competing phases weren't searched for spins that no one atom holds, which could lower them too. Nor were the elements, so the formation energy, which such spins could change by much of its size, has no value either.", "The magnetic order is undecided, since the lowest states are too close to rank with confidence. The spin density's absolute value adds up to 0.54 μB per formula unit, and the moments within atomic spheres, without their signs, to 0.08. Before it's relaxed, this state lies 1.7 meV per atom below the one without spin, and 1.6 on a finer k-mesh. Another pattern of the spins is too close in energy to rank, so the pattern is in doubt, and with it the bands near the Fermi level. DFT often gives a metal weak moments that the real one lacks, so this one's may not be real.", "The lowest ferromagnetic state lies 0.3 meV per atom above this one, with the full k-points and before either is relaxed."]}, "run_times": {"relaxation_and_ground_state": ["The learned potential PET-MAD, first guess at the structure, which DFT may not use (7 atoms): 16 s on 4 vCPUs (AMD EPYC).", "r²SCAN single point, 3 runs (7 atoms): from 7 s (5×5×5 k-mesh, light settings) to 19 s (32 k-points, spin-polarised) on 4 vCPUs (AMD EPYC), summing to 37 s.", "r²SCAN relaxation (7 atoms, 5×5×5 k-mesh, 6 steps): 18 s on 4 vCPUs (AMD EPYC).", "r²SCAN relaxation (7 atoms, 7×7×7 k-mesh, 5 steps): 11 s on 16 vCPUs (AMD EPYC).", "r²SCAN single point, 23 runs: from 5 s (7 atoms, 4×4×4 k-mesh, light settings) to 9.4 min (14 atoms, 180 k-points, spin-polarised) on 4 vCPUs (Intel Xeon), summing to 43 min.", "r²SCAN single point (14 atoms, 360 k-points, spin-polarised): 4.5 min on 16 vCPUs (Intel Xeon).", "r²SCAN relaxation (14 atoms, 180 k-points, spin-polarised, 3 steps): 44 s on 16 vCPUs (Intel Xeon).", "r²SCAN single point with band energies (14 atoms, 180 k-points, bands at 94 k-points, spin-polarised): 3.9 min on 4 vCPUs (Intel Xeon).", "Together these used 4.7 vCPU-hours."]}}